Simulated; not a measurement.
{"material": "amorphous SiO₂/largely crystalline HfO₂ with an oxide layer of Th, at 10.9×10¹⁴ cations/cm²", "family": "thinner and thicker dipole layers between amorphous silica and largely crystalline hafnia", "design": {"dopant": "Th", "codopant": null, "share": 50, "cations": 12}, "added_cations_1e14_per_cm2": {"Th": 10.88}, "method": "Learned potentials made this structure. NEP89 quenched the two films, and PET-MAD relaxed them, and then, with every mass set to 25 u, melted the middle of the stack at 5000 K, held it at 3200 K for 4.5 ps, cooled it to 1400 K in 9 ps and then to 100 K, and relaxed it. r²SCAN at 500 eV (PAW, Γ point, dipole correction) then relaxed it for up to 12 steps, towards 0.12 eV/Å. Atoms tagged 0 stayed where the potentials put them, and those tagged 2 moved as one body. The undoped stacks' and crystalline oxides' values were calculated beforehand in the DFT code, with the same PAW files. A threshold shift is the vacuum step of a blank, which is the same stack with a layer of HfO₂, less this stack's. The blank's layer has as many cations as this one. What HSE06 adds to the blank is taken from a blank with eight. No cell was tested for whether bonds still join the silica to the hafnia.", "check_against_measurements": "At this dose the method failed its check. With La, Al and Y, mean shifts from the blank were 0.37 V off, where predicting no shift gives 0.29, though the three came out in the measured order. From the stack with no layer, which wasn't the check's zero, they were 0.20 V off. The measured values were interpolated or scaled from other doses, and the other elements and quantities are unchecked at this one. No measured shift was compared for Th.", "limits": "There is no silicon channel, gate metal or fixed charge, and the layer was put at the interface by hand. The potentials have no explicit long-range electrostatics. PET-MAD's energies favour large dipoles more than r²SCAN's do, so it probably exaggerates differences between layers. The slab's free faces can set its gap. The melt's height is fixed by an assumed volume for each oxide, which the added thickness mostly repeats.", "note": "This is one small glass. Its step scatters from glass to glass by 0.6 to 1.2 V, depending on the layer, so only the mean of many is a prediction. A state's shares are as the DFT code divides it among the atoms, and another division would give other shares.", "zero_of_the_shifts": "The blank only adds HfO₂ to HfO₂, which should shift nothing, yet its vacuum step lies 0.41 ± 0.05 V from that of the stack with no layer, for an unknown cause. So the zero of these shifts is unsure by about that much, and those from the blank were mostly more negative than the measured ones.", "threshold_shift_of_all_cells_V": {"mean": -0.515, "standard_error": 0.069, "cells": 127, "mean_from_the_stack_with_no_layer": -0.105}, "r2SCAN": {"vacuum_step_hafnia_less_silica_eV": -1.419, "slab_gap_eV": 4.013, "highest_filled_state_shares": {"O": 0.91, "Si": 0.01, "Hf": 0.0, "Th": 0.08}, "lowest_empty_state_shares": {"O": 0.41, "Si": 0.01, "Hf": 0.28, "Th": 0.3}, "threshold_shift_V": 0.08, "largest_force_left_eV_per_angstrom": 0.078, "dopants": {"Th": {"effective_coordination_number": 5.87, "oxygen_bond_angstrom": 2.354, "share_of_its_oxygens_on_Si": 0.29, "share_of_its_oxygens_on_Hf": 0.49}}, "Si_O_Si_bridges": 42, "oxygens_on_one_Si": 12, "O_O_bonds": 0}, "structure_from_the_learned_potentials": {"cell_angstrom": [10.5, 10.5, 31.0], "elements": "O O O O O O O O O O Si O O Si O Si O Si Si Si O O Si O Si Si O O O O O O O O O Si Si Si Si O O O O Si Si Si Si O O O O O O Si O Si Si Si O Si Si O O O Si O O O O O O O Hf O O Hf O O O Hf Hf O Hf O Hf Hf Hf Hf O Hf O O Hf O O O Hf Hf Hf O O O O O O O O O O O O Hf Hf O Hf Hf O O O Hf O O Hf O O O O O Hf O O O O O O Hf O O Hf O O O O Hf O Th O O O O O Th O O O O Th Th Th Th Th O O O O Th Th O O O O O O O Th O Th Th O O", "tags": "000000101001100110010111001110000001011111110011010100101011101010111111111211222211112211212122112222211112221211221211111121212122122122112222111111111111111111111111111111111111", "positions_angstrom": [[5.554, 1.892, 6.121], [6.562, 4.452, 5.612], [10.26, 9.547, 7.558], [0.335, 1.472, 8.677], [4.855, 10.169, 7.485], [3.696, 0.195, 5.144], [9.069, 2.695, 11.824], [0.95, 10.071, 5.231], [4.23, 0.874, 11.82], [6.982, 8.707, 7.586], [5.445, 3.518, 6.415], [7.803, 6.656, 16.228], [6.997, 1.486, 10.762], [2.313, 3.588, 6.048], [0.058, 5.784, 7.824], [3.573, 7.132, 9.535], [1.788, 1.888, 12.247], [0.138, 5.9, 6.209], [1.889, 1.726, 8.28], [4.513, 7.841, 12.287], [4.656, 7.613, 8.39], [1.986, 7.122, 9.105], [6.246, 7.203, 16.155], [7.892, 3.669, 9.57], [2.177, 0.62, 5.605], [10.296, 10.442, 8.887], [6.796, 4.065, 11.902], [10.288, 10.374, 12.992], [8.271, 9.734, 11.462], [8.821, 9.131, 5.528], [3.919, 3.954, 5.957], [5.776, 3.847, 8.005], [0.394, 7.495, 5.859], [2.238, 0.575, 7.213], [6.264, 9.827, 5.345], [7.481, 0.018, 10.221], [7.304, 8.705, 5.973], [4.786, 0.142, 13.169], [0.803, 5.958, 9.257], [6.44, 8.843, 16.04], [8.657, 0.188, 9.124], [6.46, 5.774, 9.949], [3.857, 8.094, 10.815], [2.901, 4.666, 10.853], [7.601, 5.665, 6.055], [6.919, 4.729, 8.809], [9.893, 9.526, 11.67], [3.31, 7.659, 13.344], [7.612, 5.646, 7.677], [3.88, 5.618, 9.965], [9.173, 5.46, 5.608], [10.168, 8.006, 12.183], [2.057, 3.175, 7.596], [10.387, 9.056, 6.015], [0.259, 9.781, 10.303], [5.102, 0.3, 6.001], [6.672, 5.679, 11.55], [5.566, 8.991, 8.351], [8.029, 6.474, 11.944], [3.032, 1.796, 11.201], [7.7, 2.945, 11.024], [7.103, 7.134, 5.518], [2.69, 5.172, 12.352], [1.957, 2.213, 5.182], [9.662, 6.481, 11.82], [1.336, 4.87, 5.698], [6.165, 9.653, 9.748], [1.511, 4.666, 9.964], [3.671, 3.262, 10.933], [10.092, 6.328, 10.268], [2.691, 1.364, 9.65], [5.37, 9.156, 12.749], [3.027, 3.003, 21.475], [9.881, 8.194, 14.96], [8.218, 6.956, 22.273], [1.312, 7.324, 24.323], [4.117, 6.177, 19.723], [3.736, 3.412, 19.412], [8.311, 5.958, 25.799], [10.062, 4.659, 25.428], [4.814, 2.075, 24.326], [4.814, 5.956, 25.795], [9.936, 6.106, 21.638], [8.427, 1.914, 22.303], [8.235, 3.09, 19.247], [3.96, 1.386, 18.664], [6.56, 9.908, 25.425], [6.564, 4.662, 25.426], [9.286, 4.87, 20.174], [6.594, 1.249, 21.519], [6.56, 8.435, 24.033], [1.645, 6.797, 19.295], [1.311, 2.073, 24.327], [1.21, 7.076, 22.102], [1.31, 8.764, 25.848], [8.309, 0.706, 25.802], [6.702, 8.363, 21.386], [9.71, 0.448, 21.708], [10.059, 9.91, 25.426], [3.062, 3.185, 24.042], [10.062, 3.185, 24.04], [8.308, 8.765, 25.845], [4.815, 3.515, 25.852], [2.866, 8.61, 16.168], [3.047, 8.492, 20.78], [4.995, 7.157, 22.215], [4.33, 4.632, 21.89], [4.808, 0.706, 25.798], [10.062, 8.435, 24.036], [3.061, 8.436, 24.036], [2.255, 1.85, 17.6], [8.311, 7.323, 24.321], [3.116, 6.379, 21.471], [5.343, 9.898, 21.604], [4.81, 7.324, 24.321], [3.063, 4.659, 25.428], [1.406, 2.151, 22.246], [1.312, 5.954, 25.796], [6.687, 6.338, 20.409], [6.234, 5.123, 21.891], [10.232, 2.794, 18.703], [1.846, 4.69, 20.978], [0.944, 8.649, 20.249], [1.486, 6.535, 15.11], [8.312, 3.516, 25.852], [7.158, 8.692, 19.457], [10.059, 5.906, 23.84], [9.735, 7.515, 20.229], [8.312, 2.073, 24.328], [4.71, 1.944, 22.232], [1.311, 3.513, 25.856], [3.054, 0.657, 23.841], [5.744, 1.409, 19.64], [3.062, 5.908, 23.842], [10.057, 0.657, 23.843], [3.235, 10.246, 21.872], [4.811, 8.764, 25.849], [6.559, 0.658, 23.842], [4.866, 4.91, 18.487], [3.301, 5.166, 17.276], [1.308, 0.705, 25.8], [6.563, 5.908, 23.838], [6.564, 3.186, 24.039], [3.06, 9.911, 25.426], [6.898, 3.482, 20.99], [9.869, 5.788, 15.207], [4.535, 9.952, 18.375], [10.086, 5.587, 17.532], [5.67, 6.846, 17.675], [6.947, 4.506, 18.34], [1.493, 3.538, 14.867], [10.389, 2.312, 13.526], [8.665, 3.848, 14.828], [2.972, 1.072, 20.45], [0.986, 0.583, 15.481], [8.828, 10.028, 16.928], [6.864, 0.02, 18.108], [6.832, 2.668, 15.339], [0.202, 0.653, 17.764], [3.021, 1.898, 15.415], [3.329, 5.442, 14.454], [8.154, 1.2, 19.967], [1.61, 9.429, 18.484], [5.455, 6.485, 12.276], [7.753, 2.119, 17.442], [8.151, 6.547, 18.643], [1.306, 4.657, 18.659], [10.227, 10.283, 19.862], [8.076, 9.814, 21.872], [10.212, 5.485, 12.939], [5.016, 1.736, 16.906], [4.586, 3.464, 14.803], [5.295, 6.468, 15.122], [1.156, 9.878, 21.91], [8.254, 9.61, 14.73], [5.968, 0.869, 14.024], [3.433, 8.013, 18.151], [1.632, 8.864, 14.467], [8.558, 1.24, 14.694], [3.45, 0.022, 14.117]]}, "structure_after_r2SCAN": {"cell_angstrom": [10.5, 10.5, 31.0], "elements": "O O O O O O O O O O Si O O Si O Si O Si Si Si O O Si O Si Si O O O O O O O O O Si Si Si Si O O O O Si Si Si Si O O O O O O Si O Si Si Si O Si Si O O O Si O O O O O O O Hf O O Hf O O O Hf Hf O Hf O Hf Hf Hf Hf O Hf O O Hf O O O Hf Hf Hf O O O O O O O O O O O O Hf Hf O Hf Hf O O O Hf O O Hf O O O O O Hf O O O O O O Hf O O Hf O O O O Hf O Th O O O O O Th O O O O Th Th Th Th Th O O O O Th Th O O O O O O O Th O Th Th O O", "tags": "000000101001100110010111001110000001011111110011010100101011101010111111111211222211112211212122112222211112221211221211111121212122122122112222111111111111111111111111111111111111", "positions_angstrom": [[5.554, 1.892, 6.121], [6.562, 4.452, 5.612], [10.26, 9.547, 7.558], [0.335, 1.472, 8.677], [4.855, 10.169, 7.485], [3.696, 0.195, 5.144], [9.086, 2.672, 11.73], [0.95, 10.071, 5.231], [4.275, 0.857, 11.739], [6.982, 8.707, 7.586], [5.445, 3.518, 6.415], [7.716, 6.71, 16.083], [6.982, 1.471, 10.766], [2.313, 3.588, 6.048], [0.058, 5.784, 7.824], [3.566, 7.129, 9.515], [1.869, 1.897, 12.28], [0.138, 5.9, 6.209], [1.889, 1.726, 8.28], [4.511, 7.83, 12.248], [4.656, 7.613, 8.39], [1.974, 7.123, 9.102], [6.157, 7.25, 15.994], [7.888, 3.652, 9.541], [2.177, 0.62, 5.605], [10.296, 10.442, 8.887], [6.808, 4.051, 11.888], [10.289, 10.369, 12.904], [8.257, 9.696, 11.448], [8.821, 9.131, 5.528], [3.919, 3.954, 5.957], [5.776, 3.847, 8.005], [0.394, 7.495, 5.859], [2.238, 0.575, 7.213], [6.264, 9.827, 5.345], [7.473, 0.011, 10.214], [7.304, 8.705, 5.973], [4.783, 0.114, 13.094], [0.808, 5.948, 9.243], [6.333, 8.881, 15.879], [8.66, 0.192, 9.134], [6.483, 5.781, 9.945], [3.856, 8.102, 10.782], [2.913, 4.657, 10.8], [7.601, 5.665, 6.055], [6.919, 4.729, 8.809], [9.886, 9.489, 11.618], [3.281, 7.668, 13.267], [7.612, 5.646, 7.677], [3.888, 5.611, 9.912], [9.173, 5.46, 5.608], [10.185, 7.966, 12.111], [2.057, 3.175, 7.596], [10.387, 9.056, 6.015], [0.27, 9.743, 10.272], [5.102, 0.3, 6.001], [6.674, 5.668, 11.541], [5.566, 8.991, 8.351], [8.029, 6.468, 11.968], [3.065, 1.798, 11.18], [7.697, 2.931, 10.989], [7.103, 7.134, 5.518], [2.668, 5.176, 12.281], [1.957, 2.213, 5.182], [9.661, 6.439, 11.757], [1.336, 4.87, 5.698], [6.166, 9.645, 9.744], [1.518, 4.645, 9.915], [3.697, 3.26, 10.885], [10.056, 6.299, 10.208], [2.678, 1.354, 9.648], [5.401, 9.134, 12.702], [2.882, 3.005, 21.261], [9.774, 8.258, 14.794], [8.102, 6.965, 22.054], [1.165, 7.31, 24.098], [4.022, 6.149, 19.492], [3.635, 3.427, 19.221], [8.164, 5.944, 25.573], [9.915, 4.645, 25.202], [4.667, 2.061, 24.101], [4.667, 5.941, 25.57], [9.818, 6.074, 21.423], [8.289, 1.922, 22.09], [8.113, 3.087, 19.049], [3.864, 1.42, 18.471], [6.413, 9.893, 25.2], [6.417, 4.648, 25.2], [9.132, 4.851, 19.973], [6.451, 1.248, 21.312], [6.413, 8.421, 23.808], [1.58, 6.776, 19.139], [1.164, 2.059, 24.102], [1.07, 7.074, 21.884], [1.163, 8.75, 25.623], [8.162, 0.692, 25.577], [6.558, 8.349, 21.192], [9.556, 0.441, 21.458], [9.912, 9.895, 25.201], [2.916, 3.17, 23.816], [9.915, 3.171, 23.814], [8.162, 8.75, 25.62], [4.668, 3.501, 25.627], [2.855, 8.557, 15.987], [2.92, 8.506, 20.551], [4.844, 7.15, 21.993], [4.167, 4.63, 21.683], [4.661, 0.692, 25.572], [9.915, 8.42, 23.81], [2.914, 8.422, 23.81], [2.149, 1.892, 17.417], [8.164, 7.309, 24.095], [2.961, 6.369, 21.186], [5.206, 9.893, 21.369], [4.664, 7.309, 24.096], [2.916, 4.645, 25.203], [1.256, 2.151, 22.028], [1.165, 5.94, 25.571], [6.555, 6.316, 20.212], [6.07, 5.106, 21.672], [10.124, 2.811, 18.495], [1.679, 4.661, 20.744], [0.807, 8.635, 20.023], [1.363, 6.585, 14.95], [8.165, 3.502, 25.627], [7.048, 8.669, 19.271], [9.912, 5.892, 23.615], [9.626, 7.468, 20.006], [8.165, 2.058, 24.102], [4.566, 1.937, 22.021], [1.164, 3.499, 25.63], [2.907, 0.643, 23.616], [5.649, 1.422, 19.441], [2.915, 5.894, 23.616], [9.91, 0.643, 23.617], [3.09, 10.243, 21.647], [4.664, 8.749, 25.624], [6.412, 0.643, 23.616], [4.763, 4.879, 18.248], [3.214, 5.142, 17.026], [1.162, 0.69, 25.575], [6.416, 5.893, 23.613], [6.417, 3.172, 23.813], [2.913, 9.896, 25.201], [6.743, 3.48, 20.768], [9.756, 5.887, 15.047], [4.448, 10.0, 18.146], [9.978, 5.626, 17.356], [5.556, 6.864, 17.492], [6.826, 4.496, 18.087], [1.466, 3.543, 14.796], [10.367, 2.369, 13.468], [8.67, 3.901, 14.719], [2.842, 1.08, 20.235], [0.956, 0.598, 15.319], [8.714, 10.047, 16.738], [6.782, -0.005, 17.946], [6.785, 2.764, 15.191], [0.122, 0.665, 17.546], [3.019, 1.932, 15.227], [3.259, 5.492, 14.396], [8.058, 1.21, 19.79], [1.475, 9.405, 18.255], [5.445, 6.476, 12.229], [7.656, 2.096, 17.27], [8.031, 6.546, 18.473], [1.177, 4.625, 18.421], [10.067, 10.243, 19.619], [7.928, 9.812, 21.666], [10.221, 5.401, 12.82], [4.904, 1.873, 16.746], [4.553, 3.52, 14.625], [5.29, 6.457, 14.936], [1.013, 9.882, 21.671], [8.153, 9.679, 14.522], [5.931, 0.878, 13.96], [3.358, 8.049, 17.976], [1.554, 8.894, 14.331], [8.516, 1.31, 14.535], [3.431, -0.016, 13.998]]}, "run_times": ["melt and quench of 2 cells with the learned potential PET-MAD, 64 runs (180 atoms): 2,198 to 5,347 s each on 4 vCPUs (AMD EPYC, Intel Xeon).", "r²SCAN relaxation, 127 runs (180 atoms): 214 to 1,680 s each on 16 vCPUs (AMD EPYC, Intel Xeon).", "HSE06 single point, 4 runs (180 atoms): 546 to 1,137 s each on 16 vCPUs (AMD EPYC, Intel Xeon)."]}